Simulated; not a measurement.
{"formula": "AmV2O5", "space_group": "Pmmn", "property": "magnetic ground state among collinear orders", "method": {"name": "r²SCAN+U (U = 1 eV on V)", "program": "dft", "known_error": "On oxides and halides with a U in our tests, it told rightly whether a magnet has a net moment or is an antiferromagnet in 158 of 184, missed measured ordered moments by 0.3 μB on average, and gave an order to 10 of 11 that really have none."}, "notes": ["The moments are spins alone, and a site's is that within a sphere whose radius is about 0.4 of its atom's shortest bond.", "A label such as O3 counts that element's sites, in the structure's order.", "The values with spin–orbit coupling rest on a further run, with no atom moved and the spins started along c. All the others leave it out.", "Nearly all the compounds of Am from which the hull is built are copies of like elements' compounds, so a missing competing phase is likelier than usual.", "A partly filled 5f shell has several states in r²SCAN, and a calculation can end in one that is up to 0.1 eV per atom above the lowest, with another gap and another ranking of the magnetic orders. In our tests against measurement, r²SCAN bound trivalent americium too weakly, by about 0.8 eV for each Am atom, and tetravalent by 0.4. So it can make americium divalent where it really isn't.", "The moments on americium are the spins alone, without the orbital moment. In trivalent americium, the usual kind, the orbital moment cancels the spin, so americium may really have no moment.", "r²SCAN puts the filled 5f levels of americium too high and the empty ones too low, so the real gap may be much wider than r²SCAN's, as it was by 1.5 to 2 eV in our tests of three dioxides."], "caution": "Some of these results are doubtful; see the notes after them.", "values": {"magnetic_order": "ferromagnetic", "kind_of_order_is_decided_in_this_method": true, "net_moment_μB_per_formula_unit": 9.0, "magnetisation_T": 1.01, "site_moments_μB": {"Am": 5.78, "V": 0.96, "O3": -0.12}, "with_spin_orbit": {"sizes_of_spin_moments_μB": {"Am": 5.55, "V": 0.99}, "net_spin_moment_μB_per_formula_unit": 8.85}, "without_it_on_the_same_k_points": {"sizes_of_spin_moments_μB": {"Am": 5.78, "V": 0.96}, "net_spin_moment_μB_per_formula_unit": 9.0}, "list_of_orders": [{"order": "parallel spins", "energy_meV_per_magnetic_atom": 0}, {"order": "spins opposed in none of the V–V pairs at 3.04 Å, all of the Am–V pairs at 3.48 Å, none of the V–V pairs at 3.61 Å, all of the Am–V pairs at 4.17 Å and all of the Am–Am pairs at 5.03 Å", "energy_meV_per_magnetic_atom": 12.2}, {"order": "spins opposed in all of the V–V pairs at 3.04 Å, none of the Am–V pairs at 3.48 Å, none of the V–V pairs at 3.61 Å, all of the Am–V pairs at 4.17 Å and none of the Am–Am pairs at 5.03 Å", "energy_meV_per_magnetic_atom": 15.5}, {"order": "Am opposed to V (spins opposed in none of the V–V pairs at 3.04 Å, all of the Am–V pairs at 3.48 Å, none of the V–V pairs at 3.61 Å, all of the Am–V pairs at 4.17 Å and none of the Am–Am pairs at 5.03 Å)", "energy_meV_per_magnetic_atom": 98}]}, "structure": {"origin_choice": 2, "cell": {"a": 3.609, "b": 11.477, "c": 5.025}, "sites": [["Am", "2a", 0.25, 0.25, 0.1341], ["V", "4e", 0.25, 0.5952, 0.3919], ["O", "2b", 0.25, 0.75, 0.5509], ["O", "4e", 0.25, 0.0758, 0.461], ["O", "4e", 0.25, 0.6253, 0.0621]], "relaxed_in": "r²SCAN+U (U = 1 eV on V)", "starting_structure": "a guess, made by putting other elements into another crystal's structure, with its cell estimated from like compounds, by learned potentials and a fit to DFT's volumes"}, "ground_state": {"method": "r²SCAN+U", "program": "dft", "energy_above_hull_meV_per_atom": 52}, "notes_on_the_results": {"notes": ["By their coarse meshes of k-points, the list's energies can be several meV off.", "This is the lowest state found from 17 collinear starts. The list's distances and energies, per Am or V atom, are from rougher runs with fewer k-points, on the structure relaxed from parallel spins. With the two compared states relaxed and with the full k-points, the best other state lies 11.9 meV per Am or V atom higher. The list leaves out further states, from +18.3 up.", "The electrons with a U may settle in several states, and this is the lowest that a search found in this cell."]}}